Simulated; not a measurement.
{"formula": "Ra2PtCmO6", "space_group": "Fm-3m", "property": "optical response and colour of a metal", "method": {"name": "r²SCAN", "program": "dft", "known_error": "In our tests on 21 metals, its reflectance near 633 nm missed the measured one by 4 percentage points in the median, but by 19 to 28 in copper, TiN and AuAl₂, and in an earlier test by 38 in VN."}, "notes": ["The spectrum is that of independent particles, without local fields or spin–orbit coupling. The free electrons' damping isn't calculated, but taken as 0.1 eV. The transitions between bands are smeared by 0.1 eV, and their lifetimes, which would smooth peaks and dips, are left out.", "A reflectance is a flat surface's at normal incidence, and the colour is that of its mirror reflection in daylight. They and ε are means over polarisations. The film is free-standing and has that mean ε, and the sunlight is AM1.5G. The sphere is far smaller than the wavelength, and a value for a range is a mean over photon energy.", "These are the figures of the magnetic order that is given, and can change much with that order. The plasma energy and colour can be far off if the moments are false. Correlation, which makes the electrons of a narrow f band heavier, is left out, so the real plasma energies are probably lower. r²SCAN misplaces the f levels of Cm, so the transitions from or to them are unreliable.", "The lowest plasmon is taken as the first energy at which ε₁ rises through zero with an ε₂ under 2, or under 5 if that zero is sharp. The strongest peak of energy loss can lie far higher. Over 8 eV ε₁ often grazes zero, so the plasmon can be many eV wide, and another zero could have counted. Its energy hasn't been tested against measurement.", "The remaining notes are on the crystal's structure and ground state.", "Nearly all the compounds of Cm and Ra from which the hull is built are copies of like elements' compounds, so a missing competing phase is likelier than usual.", "Without a U, r²SCAN can turn an insulating oxide or halide with moments into a metal.", "r²SCAN can choose the wrong magnetic order in a metal."], "structure": {"cell": {"a": 8.531}, "sites": [["Ra", "8c", 0.25, 0.25, 0.25], ["Pt", "4a", 0, 0, 0], ["Cm", "4b", 0.5, 0.5, 0.5], ["O", "24e", 0.2354, 0, 0]], "relaxed_in": "r²SCAN", "starting_structure": "a guess, made by putting other elements into another crystal's structure, with its cell estimated from like compounds, by learned potentials and a fit to DFT's volumes"}, "values": {"unscreened_plasma_energy_of_free_electrons_eV": 1.39, "lowest_plasmon_eV": 19.66, "interband_onset_eV": null, "reflectance_percent": {"450 nm": 23, "550 nm": 15, "633 nm": 12, "650 nm": 11}, "permittivity_at_633_nm": {"ε1": 4.1, "ε2": 0.43}, "interband_ε2": {"0.5 eV": 6.4, "0.75 eV": 8.4, "1 eV": 5.5, "1.25 eV": 1.8, "1.5 eV": 1.3, "2 eV": 0.36, "3 eV": 3.3, "5 eV": 3.3}, "colour_CIELAB": {"L*": 46, "a*": -3, "b*": -13, "C*": 14}, "sunlight_absorbed_by_an_opaque_piece_percent": 81, "daylight_through_a_10_nm_film_percent": 91, "absorption_of_a_small_sphere_in_water_um2_per_um3": {"400 to 700 nm": 4.7, "700 to 1350 nm": 10}, "mean_interband_ε2_from_800_to_2500_nm": 4.6}, "ground_state": {"method": "r²SCAN", "program": "dft", "energy_above_hull_meV_per_atom": 0, "magnetic_order": "ferromagnetic"}, "notes_on_the_results": {"notes": ["The mean ε₁ first rises through zero at 0.61 eV, but with an ε₂ of 6.2 that is too damped to count as a plasmon. The lowest zero that is sharp, or has little loss, is the plasmon at 19.66 eV.", "Up to 8 eV, the mean ε₂ of the transitions between bands has local peaks of 8.9 at 0.8 eV, 3.7 at 2.9 eV, 4.4 at 4.4 eV and 7.3 at 6.1 eV. It is already over 1 at 0.3 eV, the lowest energy that is looked at, so no onset is given. But it falls under 1 higher up. Counting only energies below 5 eV, it stays there longest from 1.57 eV, and that stretch ends at 2.52 eV. A clear window, in which it stays under 1 just above the plasmon, is looked for only where the plasmon lies under 5 eV.", "Between 0.5 and 5 eV, a small sphere of it in water absorbs with its most prominent peak at 1.10 eV, where its cross-section for each volume is 21 μm² per μm³ and ε is −0.88 + 3.6i. The sphere's plasmon needs ε₁ near −3.5 and a small ε₂."]}, "run_times": {"this_property": ["r²SCAN single point with independent-particle optics (10 atoms, 8×8×8 k-mesh, 75 empty bands, k·p interpolation between the k-points, spin-polarised): 68 min on 4 vCPUs (Intel Xeon)."]}}